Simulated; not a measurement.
{"formula": "BaCaIn2Sn2", "space_group": "P-3m1", "property": "plasma frequency and Fermi velocity", "method": {"name": "r²SCAN", "program": "The DFT code and BoltzTraP2 26.3.1", "known_error": "In our tests on 28 metals, its plasma frequencies missed the measured ones by 13% in the median and were mostly too high, most of all in the magnets Fe and FeSn, at 1.7 and 2.6 times the measured."}, "notes": ["BoltzTraP2 interpolated the bands from 303 irreducible k-points. The sums over the Fermi surface are at 300 K, without spin–orbit coupling. The plasma frequency is Drude's, unscreened. All electrons are taken to have one mean free path λ, which isn't calculated. Correlations that make electrons heavier are left out."], "values": {"plasma_frequency_eV": 3.28, "rms_fermi_velocity_1e5_m_per_s": 6.05, "resistivity_times_mean_free_path_1e-16_ohm_m2": 28.7, "lowest_plasma_frequency_eV": 3.14, "highest_plasma_frequency_eV": 3.55, "resistivity_times_mean_free_path_along_best_axis_1e-16_ohm_m2": 25.7, "resistivity_times_mean_free_path_along_worst_axis_1e-16_ohm_m2": 30.5}, "structure": {"cell": {"a": 4.769, "c": 9.879}, "sites": [["Ba", "1a", 0, 0, 0], ["Ca", "1b", 0, 0, 0.5], ["In", "2d", "1/3", "2/3", 0.2274], ["Sn", "2d", "1/3", "2/3", 0.6905]], "relaxed_in": "r²SCAN", "starting_structure": "a calculated one from the Alexandria database"}, "ground_state": {"method": "r²SCAN", "program": "dft", "energy_above_hull_meV_per_atom": 66, "magnetic_order": "none"}, "notes_on_the_results": {"notes": ["The plasma frequency is 3.14 eV in the ab plane and 3.55 along c, with a root mean square of 3.28. On their own k-mesh, these sums have 0.36 states per eV and atom at the Fermi level.", "The resistivity times λ is 30.5 × 10⁻¹⁶ Ω m² in the ab plane and 25.7 along c, with a harmonic mean of 28.7."]}, "run_times": {"this_property": ["r²SCAN single point with band energies, 2 runs (6 atoms, 243 k-points): 13 s (bands at 54 k-points) and 19 s (bands at 119 k-points) on 4 vCPUs (AMD EPYC).", "r²SCAN single point with band energies, 3 runs (6 atoms, 243 k-points): from 8 s (bands at 303 k-points) to 11 s (bands at 320 k-points) on 16 vCPUs (AMD EPYC), summing to 30 s.", "BoltzTraP2, band interpolation and Boltzmann transport, 3 runs (6 atoms, 4 bands): from 6 s (54 irreducible k-points) to 6 s (303 irreducible k-points) on 4 vCPUs (AMD EPYC), summing to 18 s.", "Together these used 11 vCPU-minutes."]}}